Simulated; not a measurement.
{"formula": "Tl3Ho3PaS8", "space_group": "R-3m", "property": "effective masses", "method": {"name": "r²SCAN+rVV10 without spin–orbit coupling or phonons, as the bare bands' conductivity masses, averaged over each edge's carriers at 300 K", "program": "Our DFT code and BoltzTraP2 26.3.1", "known_error": "We have no test on magnets or on bands as narrow as its holes', whose masses depend strongly on the functional, and whose real carriers often hop as small polarons."}, "notes": ["A carrier's mass is the harmonic mean over directions.", "The distance to the next band is the least at one k-point, among the states within 0.1 eV of the edge.", "The masses are averaged over magnetic domains.", "Real 4f levels, which are left out, can lie within the gap, and then take the place of a band edge.", "The moments are held in their order, which a real crystal may have lost at 300 K. Another order, even of nearly the same energy, can halve or double a heavy mass.", "Values are capped at 50 mₑ. A heavier mass is only rough, and the interpolation's noise can make it far too light.", "In reality an actinide's 5f bands are much changed by spin–orbit coupling and by correlation, which are left out, so the figures for any edge that is made of them are only a rough guide.", "The remaining notes are on the crystal's structure and ground state.", "Few compounds of Pa have been made, so a missing competing phase is likelier than usual.", "Ho is calculated as trivalent, with its 4f electrons held in the core, so their moment and levels are left out. Its PAW file is pslibrary's, regenerated with an added f projector that was set by agreement with VASP.", "A partly filled 5f shell has several states in r²SCAN, and a calculation can end in one that is up to 0.1 eV per atom above the lowest, with another gap and another ranking of the magnetic orders.", "r²SCAN puts the filled 5f levels of protactinium too high and the empty ones too low, so the real gap may be much wider than r²SCAN's.", "With spin–orbit coupling a gap in r²SCAN+rVV10 is usually too narrow, so it needn't be nearer the real one than the gap without.", "The ground state's values with spin–orbit coupling are our DFT code's without it, plus the changes that VASP finds in r²SCAN, since our DFT code can't add it with our PAW files that hold 4f electrons in the core.", "r²SCAN+rVV10 can choose the wrong magnetic order, or give one to a crystal that really has none."], "caution": "Some of these results are doubtful; see the notes after them.", "structure": {"cell": {"a": 7.957, "c": 22.41}, "sites": [["Tl", "9d", 0.5, 0, 0.5], ["Ho", "9e", 0.5, 0, 0], ["Pa", "3a", 0, 0, 0], ["S", "6c", 0, 0, 0.2678], ["S", "18h", 0.167, 0.833, 0.0659]], "relaxed_in": "r²SCAN+rVV10", "starting_structure": "a calculated one from the Alexandria database"}, "values": {"electron_mass_mₑ": 2.0, "electron_masses_by_direction_mₑ": {"in the ab plane": 2.1, "along c": 1.9}, "electron_density_of_states_mass_mₑ": 3.3, "effective_density_of_conduction_states_at_300_K_per_cm3": 1.5e+20, "distance_to_the_next_conduction_band_of_its_spin_eV": 0.02, "hole_mass_mₑ": 42, "hole_masses_by_direction_mₑ": {"in the ab plane": "over 50", "along c": 25}, "hole_density_of_states_mass_mₑ": 13, "effective_density_of_valence_states_at_300_K_per_cm3": 1.1e+21, "distance_to_the_next_valence_band_of_its_spin_eV": 1.23}, "ground_state": {"method": "r²SCAN+rVV10", "program": "our DFT code", "energy_above_hull_meV_per_atom": 32, "magnetic_order_without_4f_moments": "antiferromagnetic", "kind_of_order_is_decided_in_this_method": false}, "notes_on_the_results": {"notes": ["Holes: 64 mₑ in the ab plane and 25.4 along c, with a harmonic mean of 42.5. Their density-of-states mass, with all bands and valleys, is 12.8 mₑ. At the edge's own wavevector, the next band of its spin lies 1.23 eV lower. Among the states within 0.1 eV of the edge, that vertical distance is no smaller.", "Spin–orbit coupling, which is left out, may take much of so narrow a gap or invert it, which would make these masses false.", "The magnetic cell is twice as large as the crystal's primitive cell. That folds the bands, so the next band can be the same one, brought from another wavevector.", "The remaining notes are on the crystal's structure and ground state.", "The ground state's moments on protactinium are the spins alone, without the orbital moments that spin–orbit coupling brings. The real moments on protactinium, and their order, may be quite different, or they may vanish.", "The magnetic order is undecided, since the lowest states are too close to rank with confidence.", "The magnetic order is in doubt, since the runs that ranked the orders may have filled the orbitals differently.", "The ground state's band edges weren't searched for again with spin–orbit coupling, so its gap with that may be too wide."]}, "run_times": {"this_property": ["Our DFT code, r²SCAN+rVV10 single point with band energies, 6 runs (30 atoms, 64 k-points, spin-polarised): from 3.0 min (bands at 1 k-point) to 22 min (bands at 320 k-points) on 16 vCPUs (Intel Xeon), summing to 58 min.", "BoltzTraP2, band interpolation and Boltzmann transport (30 atoms, 18 bands, 428 irreducible k-points): 5 s on 4 vCPUs (AMD EPYC).", "Together these used 16 vCPU-hours."]}}